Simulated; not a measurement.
{"formula": "Cu3TiS4", "space_group": "P-43m", "property": "relaxed structure and formation energy", "method": {"name": "r²SCAN", "program": "dft", "known_error": "On compounds other than oxides and halides in our tests, it missed measured formation enthalpies by 0.06 eV per atom and volumes by 1.6% on average. Its competing phases and elements may have used any of our builds. Put on one zero, their energies agreed within 0.13 meV per atom in nine of ten, but about one magnetic run in fifty ended in another state."}, "notes": ["A learned potential took the relaxation's first steps, and DFT finished it. No distortion of lower symmetry was looked for, except any that an order of spins or orbitals brings, so the crystal may be unstable against one.", "The hull is built from a list of measured and predicted phases of these elements, in the same method. Most of those were relaxed by a learned potential and then loosely by DFT, which in a few left the potential's cell as it was.", "In our tests the cohesive energies of 22 transition metals missed by 0.4 eV per atom on average, and a compound carries its elements' errors in proportion.", "The states at the Fermi level are averaged over about 0.1 eV.", "The formation energy is relative to fcc Cu, ω-Ti (lower in r²SCAN than its usual form) and orthorhombic S₈."], "caution": "Some of these results are doubtful; see the notes after them.", "structure": {"cell": {"a": 5.279}, "sites": [["Cu", "3c", 0, 0.5, 0.5], ["Ti", "1a", 0, 0, 0], ["S", "4e", 0.2505, 0.2505, 0.2505]], "relaxed_in": "r²SCAN", "before_relaxation": {"source": "a calculated one from the Alexandria database", "space_group": "P-43m", "cell": {"a": 5.314}, "sites": [["Cu", "3c", 0, 0.5, 0.5], ["Ti", "1a", 0, 0, 0], ["S", "4e", 0.2499, 0.2499, 0.2499]]}}, "values": {"formation_energy_eV_per_atom": -0.736, "energy_above_hull_meV_per_atom": 31, "cohesive_energy_eV_per_atom": 4.26, "band_gap_eV": 0.0, "states_at_fermi_level_per_eV_per_atom": 0.87, "unenhanced_sommerfeld_coefficient_mJ_per_K2_per_mol_of_atoms": 2.06, "density_g_per_cm3": 4.14, "volume_Å3_per_atom": 18.39, "magnetic_order": "ferromagnetic", "kind_of_order_is_decided_in_this_method": false, "net_moment_μB_per_formula_unit": 0.75, "dimensions_of_bonding": 3, "is_polar": false, "nearest_neighbours_Å": {"Cu–S": 2.28, "Ti–S": 2.29}, "neighbours": {"Cu": "4 S at 2.28 Å [CuS₄ tetrahedron]", "Ti": "4 S at 2.29 Å [TiS₄ tetrahedron]", "S": "3 Cu at 2.28 Å and 1 Ti at 2.29 Å"}, "shortest_distances_of_other_pairs_Å": {"Cu–Cu": 3.73, "Cu–Ti": 3.73}, "lowest_mixture_of_other_formulas": [{"formula": "Cu4TiS4", "space_group": "I-42m", "share_of_atoms": 0.375, "formation_energy_eV_per_atom": -0.729, "structure_is_from": "the Materials Project"}, {"formula": "CuS", "space_group": "R-3m", "share_of_atoms": 0.333, "formation_energy_eV_per_atom": -0.293, "structure_is_from": "our own calculations"}, {"formula": "CuTi2S4", "space_group": "Fd-3m", "share_of_atoms": 0.292, "formation_energy_eV_per_atom": -1.359, "structure_is_from": "the Materials Project"}], "energy_above_that_mixture_meV_per_atom": 31}, "notes_on_the_results": {"notes": ["Through its 4 S, Cu shares corners with 8 Cu (Cu–S–Cu 110°) and 4 Ti. Through its 4 S, Ti shares corners with 12 Cu.", "Another structure of this formula, one from Alexandria in space group P-43m too but with its atoms arranged differently, lies 11 meV per atom below the crystal. That structure has a formation energy of −0.747 eV per atom and 20.2 Å³ per atom, and is listed with 8 atoms in its primitive cell. On its own mesh of k-points, that structure's gap is zero in r²SCAN (a full calculation may find another magnetic order, and a gap that differs by about 1 eV).", "The CuS in the mixture lies 8 meV per atom below a measured form, which is in space group P6_3/mmc (COD 9009723).", "The magnetic order is undecided, since the lowest states are too close to rank with confidence. DFT often gives a metal weak moments that the real one lacks, so this one's may not be real."]}, "run_times": {"relaxation_and_ground_state": ["The learned potential PET-MAD, first guess at the structure, which DFT may not use (8 atoms): 8 s on 4 vCPUs (Intel Xeon).", "r²SCAN single point, 16 runs: from 6 s (8 atoms, 5×5×5 k-mesh, spin-polarised, light settings) to 47 s (16 atoms, 128 k-points, spin-polarised, light settings) on 4 vCPUs, summing to 3.8 min.", "r²SCAN single point, 2 runs (16 atoms, 128 k-points, spin-polarised, light settings): 15 to 33 s each on 16 vCPUs.", "r²SCAN relaxation (8 atoms, 256 k-points, spin-polarised, 5 steps): 20 s on 4 vCPUs (Intel Xeon).", "r²SCAN single point with band energies (8 atoms, 686 k-points, bands at 68 k-points, spin-polarised): 9 s on 16 vCPUs (AMD EPYC).", "r²SCAN single point with band energies (8 atoms, 686 k-points, bands at 6 k-points, spin-polarised): 26 s on 4 vCPUs (Intel Xeon).", "Together these used 34 vCPU-minutes."]}}